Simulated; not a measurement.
{"material": "Hf0.5Zr0.5O2 with Gd on 12.5% of the cation sites and compensating vacancies on 3.12% of the O sites, as a (001) film at 0% biaxial strain", "series": ["Hf0.5Zr0.5O2 with 2n Gd on cation sites and n anion vacancies, in a cell of 32 formula units, as a (001) film at 0% strain: the number n changes", "Hf0.5Zr0.5O2 with 4 X on cation sites and 2 anion vacancies, in a cell of 32 formula units, as a (001) film at 0% strain: the element X changes", "Fluorite oxides with 4 Gd on cation sites and 2 anion vacancies, in a cell of 32 formula units, as a (001) film at 0% strain: the host changes", "Hf0.5Zr0.5O2 with 4 Gd on cation sites and 2 anion vacancies, in a cell of 32 formula units, as a (001) film: the strain changes"], "method": "Plane-wave PAW DFT in our DFT code, with static nuclei, in a neutral periodic cell of 32 formula units, Hf14Zr14Gd4O62. Structures were searched with the learned potential PET-MAD, which also proposed the steps, and relaxed on r²SCAN+rVV10's forces at the k-point (¼, ¼, ¼). Values in r²SCAN, PBEsol and LDA are each relaxed again in that functional, on its own lattice, and HSE06's are single points on the r²SCAN+rVV10 structures. Energies, gaps and charges are taken on four k-points that include Γ, after a search for lower electronic states, which also tries spin in the main method, and in the others if the gap is narrow. A gap is between the last filled and the first empty level there, a defect's included. The smooth cutoff is centred at 570 eV, or 510 eV in HSE06. The film is a bulk cell with no surfaces, whose plane is held at this strain from the same composition's stress-free polar phase (positive is tensile). It can stretch and shear out of that plane. The polar phase's long axis is a, its polar and spacer layers alternate along b, and its polar axis is c. Space groups are those of the pure oxides. Each phase was tested for a plateau by relaxing its atoms further, towards 0.001 eV/Å, and then its cell if they moved, and any fall of over 0.5 meV per formula unit was kept. The cations are in one fixed quasi-random arrangement. The 4f shell of Gd is held in the core. Coordinations are Hoppe's effective ones, with their weighted bond lengths. PET-MAD tried each compensating vacancy or guest anion on each site in turn, separately in each stress-free phase. With several such vacancies that reaches only a few of their arrangements, so a phase's lowest one may lie several to tens of meV per formula unit under the one that is given. The search for the tetragonal phase leans against forms in which Hf and Zr lose their eighth bond, and of two searches for a sevenfold phase, one that keeps it whole is preferred to one that half collapses. Each rival phase is clamped to the same plane, in the lowest of the orientations that fit it best. The polar phase has the film's named orientation, and is listed again in its own lowest one, which is the fair match for its rivals. Lattices are in the first one's axes. The orientations that are tried follow the pure phase's shape and symmetry, so with dopants or vacancies an untried one can lie lower. The other methods keep the main one's orientations, which needn't be their lowest, as the functionals differ in how far they favour a denser one. A phase that wasn't found may last in an orientation that fits less well. Two cells' levels are lined up by the mean electrostatic potential at their O atoms. There is no vibrational, surface or interface energy.", "known_errors": ["The checks against measurements give mean differences, for r²SCAN+rVV10 unless another method is named. Our marks were set beforehand. A value's is in brackets, and changes between compositions or stresses have to be within 50% of their size, with 80% going the right way.", "The polar phase's lattice constants, against measured ones of HfO2 with Ce, Y or Zr and of ZrO2: 0.6% off on 16 values (mark 1%). This met our marks.", "The HSE06 gap, against a film of Hf0.5Zr0.5O2: 6% too high on 1 value (mark 10%). This met our marks.", "The tetragonal phase's energy over the monoclinic's at 0 K, against the heats of that change in hot HfO2 and ZrO2: 28% too high on 2 values (mark 30%); the change is 98% off. This missed our marks.", "Whether the dopants with which one lab found a high remanent polarisation (Y, La, Sr, Ba, Nd, Sm and Er) favour polar over monoclinic HfO2, at 6.25%, more than those with a low one (Al, Ga, In, Mg, Co and Ni): 42 of 42 pairs go the right way. This met our marks. The order within either group wasn't tested.", "Which way HfO2's phases move with more Y, Sr, Ba, Mg or Ce, against experiment: 5 of 6 go the right way. This met our marks. The wrong one is Mg's.", "Other dopants weren't checked, nor the effects of vacancies or strain.", "VASP's r²SCAN+rVV10 differs by 6% on 23 energies (of 36 meV per formula unit on average).", "In undoped crystals, on 33 energies (of 47 meV per formula unit on average), the differences from the RPA are 6% for r²SCAN+rVV10, 33% for r²SCAN, 13% for PBEsol, 35% for LDA and 50% for HSE06.", "A doped cell's stress-free phases are searched twice, the second time harder. So a lower form may remain.", "Another quasi-random arrangement of the dopants changed 84 energies between phases by 24% on average, and 28 meV per formula unit at most."], "doubts": ["Some of these results are doubtful; see the notes after them."], "energy_over_the_polar_phase_meV_per_formula_unit": {"monoclinic (P2₁/c)": {"r²SCAN+rVV10": -5.5, "r²SCAN": -18.5, "PBEsol": -19.6, "LDA": -6.8, "HSE06": -26.0, "methods_agree_on_the_sign": "yes"}, "antipolar orthorhombic (Pbca)": {"r²SCAN+rVV10": -0.9, "r²SCAN": 1.0, "PBEsol": 0.7, "LDA": 1.0, "HSE06": 1.8, "methods_agree_on_the_sign": "too close to tell"}, "tetragonal (P4₂/nmc)": {"r²SCAN+rVV10": -7.3, "r²SCAN": 0.2, "PBEsol": -6.2, "LDA": -21.3, "HSE06": -2.4, "methods_agree_on_the_sign": "too close to tell"}, "best-oriented polar": {"r²SCAN+rVV10": 0.0, "r²SCAN": 0.0, "PBEsol": 0.0, "LDA": 0.0, "HSE06": 0.0, "methods_agree_on_the_sign": "too close to tell"}}, "lowest_of_these": {"r²SCAN+rVV10": "tetragonal or monoclinic (within 2 meV)", "r²SCAN": "monoclinic", "PBEsol": "monoclinic", "LDA": "tetragonal", "HSE06": "monoclinic"}, "changes": {"from": "Hf0.5Zr0.5O2 with Gd on 12.5% of the cation sites and compensating vacancies on 3.12% of the O sites, stress-free", "the monoclinic (P2₁/c) phase's energy over that of the polar phase in the film's named orientation, in meV per formula unit": {"r²SCAN+rVV10": 6.0, "r²SCAN": 7.9, "PBEsol": 6.8, "LDA": 5.8, "HSE06": 10.4, "methods_agree_on_the_sign": "yes"}, "the antipolar orthorhombic (Pbca) phase's energy over that of the polar phase in the film's named orientation, in meV per formula unit": {"r²SCAN+rVV10": 0.8, "r²SCAN": 0.8, "PBEsol": 0.7, "LDA": 1.7, "HSE06": 0.2, "methods_agree_on_the_sign": "too close to tell"}, "the tetragonal (P4₂/nmc) phase's energy over that of the polar phase in the film's named orientation, in meV per formula unit": {"methods_agree_on_the_sign": "yes", "note": "In the other case the tetragonal cell has lost many of its eighth bonds, and the tetragonal cell is closer to cubic than to tetragonal."}, "the polar phase's gap, in eV": {"r²SCAN+rVV10": 0.02, "r²SCAN": 0.01, "PBEsol": 0.01, "LDA": 0.01, "HSE06": 0.02, "methods_agree_on_the_sign": "too close to tell"}, "the polar phase's last filled and first empty levels, in eV": {"HSE06": [0.0, 0.01]}}, "phases": {"polar orthorhombic (Pca2₁)": {"search": "PET-MAD relaxed 17 starts, of which 17 kept this phase, and r²SCAN+rVV10 refined 1.", "r²SCAN+rVV10": {"a_b_c_A": [5.267, 5.087, 5.138], "angles_deg": [89.4, 89.9, 90.0], "volume_per_cation_site_A3": 34.42, "by_element": {"Gd": {"coordination": 6.8, "bond_A": 2.32, "bader_charge_e": 2.21}, "Hf": {"coordination": 6.5, "bond_A": 2.122, "bader_charge_e": 2.72}, "Zr": {"coordination": 6.6, "bond_A": 2.144, "bader_charge_e": 2.68}, "O": {"coordination": 3.3, "bond_A": 2.146, "bader_charge_e": -1.36}}, "mean_anion_shifts_from_fluorite_A": {"tetragonal_along_a": 0.309, "polar_along_c": 0.24, "antipolar_along_c": 0.233}, "mean_stress_in_the_plane_GPa": 0.0, "rms_shift_from_the_pure_phase_A": 0.2}, "r²SCAN": {"a_b_c_A": [5.285, 5.098, 5.152], "angles_deg": [89.3, 90.0, 90.0]}, "PBEsol": {"a_b_c_A": [5.257, 5.08, 5.129], "angles_deg": [89.3, 89.9, 90.0]}, "LDA": {"a_b_c_A": [5.206, 5.044, 5.088], "angles_deg": [89.4, 89.8, 90.0]}, "gap_eV": {"r²SCAN+rVV10": 4.16, "r²SCAN": 4.2, "PBEsol": 3.73, "LDA": 3.72, "HSE06": 5.29}, "lowest_sites_found": [{"what": "anion vacancy", "bonded_sites": ["Gd", "Hf", "Zr"], "nearest_dopant_A": 2.0, "nearest_vacancy_A": 5.9}, {"what": "anion vacancy", "bonded_sites": ["Hf", "Hf", "Zr"], "nearest_dopant_A": 3.5, "nearest_vacancy_A": 5.9}]}, "monoclinic (P2₁/c)": {"search": "PET-MAD relaxed 20 starts, of which 19 kept this phase, and r²SCAN+rVV10 refined 4.", "r²SCAN+rVV10": {"a_b_c_A": [5.267, 5.087, 5.315], "angles_deg": [98.2, 90.2, 90.0], "volume_per_cation_site_A3": 35.24, "by_element": {"Gd": {"coordination": 6.7, "bond_A": 2.309, "bader_charge_e": 2.2}, "Hf": {"coordination": 6.5, "bond_A": 2.117, "bader_charge_e": 2.71}, "Zr": {"coordination": 6.5, "bond_A": 2.135, "bader_charge_e": 2.67}, "O": {"coordination": 3.3, "bond_A": 2.14, "bader_charge_e": -1.36}}, "mean_stress_in_the_plane_GPa": -1.2}, "r²SCAN": {"a_b_c_A": [5.285, 5.098, 5.339], "angles_deg": [98.3, 90.3, 90.0]}, "PBEsol": {"a_b_c_A": [5.257, 5.08, 5.319], "angles_deg": [98.5, 90.3, 90.0]}, "LDA": {"a_b_c_A": [5.206, 5.044, 5.27], "angles_deg": [98.5, 90.2, 90.0]}, "gap_eV": {"r²SCAN+rVV10": 4.11, "r²SCAN": 4.16, "PBEsol": 3.65, "LDA": 3.62, "HSE06": 5.21}, "last_filled_and_first_empty_levels'_shifts_from_the_polar_phase_eV": {"HSE06": [-0.05, -0.13]}, "lowest_sites_found": [{"what": "anion vacancy", "bonded_sites": ["Gd", "Hf", "Zr"], "nearest_dopant_A": 2.1, "nearest_vacancy_A": 5.5}, {"what": "anion vacancy", "bonded_sites": ["Hf", "Hf", "Zr"], "nearest_dopant_A": 3.5, "nearest_vacancy_A": 5.5}]}, "antipolar orthorhombic (Pbca)": {"search": "PET-MAD relaxed 19 starts, of which 19 kept this phase, and r²SCAN+rVV10 refined 2.", "r²SCAN+rVV10": {"a_b_c_A": [5.267, 5.087, 5.13], "angles_deg": [89.8, 90.4, 90.0], "volume_per_cation_site_A3": 34.36, "by_element": {"Gd": {"coordination": 6.7, "bond_A": 2.318, "bader_charge_e": 2.21}, "Hf": {"coordination": 6.6, "bond_A": 2.127, "bader_charge_e": 2.72}, "Zr": {"coordination": 6.6, "bond_A": 2.145, "bader_charge_e": 2.68}, "O": {"coordination": 3.4, "bond_A": 2.147, "bader_charge_e": -1.36}}, "mean_stress_in_the_plane_GPa": 0.6}, "r²SCAN": {"a_b_c_A": [5.285, 5.098, 5.143], "angles_deg": [89.8, 90.4, 90.0]}, "PBEsol": {"a_b_c_A": [5.257, 5.08, 5.122], "angles_deg": [89.8, 90.4, 90.0]}, "LDA": {"a_b_c_A": [5.206, 5.044, 5.081], "angles_deg": [89.9, 90.4, 90.0]}, "gap_eV": {"r²SCAN+rVV10": 4.17, "r²SCAN": 4.22, "PBEsol": 3.72, "LDA": 3.71, "HSE06": 5.29}, "last_filled_and_first_empty_levels'_shifts_from_the_polar_phase_eV": {"HSE06": [-0.05, -0.05]}, "lowest_sites_found": [{"what": "anion vacancy", "bonded_sites": ["Gd", "Hf", "Zr"], "nearest_dopant_A": 2.0, "nearest_vacancy_A": 5.3}, {"what": "anion vacancy", "bonded_sites": ["Hf", "Hf", "Zr"], "nearest_dopant_A": 3.6, "nearest_vacancy_A": 5.3}]}, "tetragonal (P4₂/nmc)": {"search": "PET-MAD relaxed 19 starts, of which 19 kept this phase, and r²SCAN+rVV10 refined 3.", "r²SCAN+rVV10": {"a_b_c_A": [5.267, 5.087, 5.104], "angles_deg": [89.2, 90.7, 90.0], "volume_per_cation_site_A3": 34.19, "by_element": {"Gd": {"coordination": 7.4, "bond_A": 2.354, "bader_charge_e": 2.22}, "Hf": {"coordination": 6.6, "bond_A": 2.135, "bader_charge_e": 2.73}, "Zr": {"coordination": 6.8, "bond_A": 2.166, "bader_charge_e": 2.69}, "O": {"coordination": 3.4, "bond_A": 2.167, "bader_charge_e": -1.37}}, "mean_stress_in_the_plane_GPa": 2.4, "rms_shift_from_the_pure_phase_A": 0.32, "share_of_Hf_and_Zr_with_eight_bonds_of_those_that_vacancies_allow": 0.52}, "r²SCAN": {"a_b_c_A": [5.285, 5.098, 5.117], "angles_deg": [89.2, 90.7, 90.0]}, "PBEsol": {"a_b_c_A": [5.257, 5.08, 5.094], "angles_deg": [89.2, 90.8, 90.0]}, "LDA": {"a_b_c_A": [5.206, 5.044, 5.051], "angles_deg": [89.2, 90.7, 90.0]}, "gap_eV": {"r²SCAN+rVV10": 4.32, "r²SCAN": 4.35, "PBEsol": 3.8, "LDA": 3.77, "HSE06": 5.46}, "last_filled_and_first_empty_levels'_shifts_from_the_polar_phase_eV": {"HSE06": [0.02, 0.2]}, "lowest_sites_found": [{"what": "anion vacancy", "bonded_sites": ["Gd", "Hf", "Hf", "Zr"], "nearest_dopant_A": 2.1, "nearest_vacancy_A": 5.7}, {"what": "anion vacancy", "bonded_sites": ["Hf", "Hf", "Zr", "Zr"], "nearest_dopant_A": 4.2, "nearest_vacancy_A": 5.7}]}, "best-oriented polar": {"search": "PET-MAD relaxed 19 starts, of which 19 kept this phase, and r²SCAN+rVV10 refined 2.", "r²SCAN+rVV10": {"a_b_c_A": [5.267, 5.087, 5.138], "angles_deg": [89.4, 89.9, 90.0], "volume_per_cation_site_A3": 34.42, "by_element": {"Gd": {"coordination": 6.8, "bond_A": 2.32, "bader_charge_e": 2.21}, "Hf": {"coordination": 6.5, "bond_A": 2.122, "bader_charge_e": 2.72}, "Zr": {"coordination": 6.6, "bond_A": 2.144, "bader_charge_e": 2.68}, "O": {"coordination": 3.3, "bond_A": 2.146, "bader_charge_e": -1.36}}, "mean_stress_in_the_plane_GPa": 0.0}, "r²SCAN": {"a_b_c_A": [5.285, 5.098, 5.152], "angles_deg": [89.3, 90.0, 90.0]}, "PBEsol": {"a_b_c_A": [5.257, 5.08, 5.129], "angles_deg": [89.3, 89.9, 90.0]}, "LDA": {"a_b_c_A": [5.206, 5.044, 5.088], "angles_deg": [89.4, 89.8, 90.0]}, "gap_eV": {"r²SCAN+rVV10": 4.16, "r²SCAN": 4.2, "PBEsol": 3.73, "LDA": 3.72, "HSE06": 5.29}, "last_filled_and_first_empty_levels'_shifts_from_the_polar_phase_eV": {"HSE06": [0.0, 0.0]}}, "non-polar orthorhombic (Pbcn)": {"not_found": "It wasn't found without stress, so it wasn't tried as a film."}}, "r²SCAN+rVV10_structure_of_the_polar_phase": {"cell_A": [[10.535, 0.0, 0.0], [0.0, 10.174, 0.0], [0.009, 0.114, 10.275]], "fractional_positions": {"Gd": "0.0133 0.0029 0.9991; 0.2380 0.5168 0.2689; 0.4990 0.5095 0.5018; 0.4875 0.7462 0.7519", "Hf": "0.0162 0.0107 0.4935; 0.9812 0.2422 0.7504; 0.0080 0.5058 0.5068; 0.9825 0.7416 0.2486; 0.2647 0.2437 0.4980; 0.2399 0.7482 0.5151; 0.5030 0.2332 0.2548; 0.4889 0.2471 0.7578; 0.5179 0.5058 0.9941; 0.4914 0.7375 0.2320; 0.7399 0.0099 0.7522; 0.7673 0.2425 0.0015; 0.7708 0.2447 0.4975; 0.7686 0.7347 0.9939", "Zr": "0.9843 0.2444 0.2463; 0.0175 0.5068 0.0017; 0.9800 0.7394 0.7486; 0.2360 0.0101 0.2494; 0.2376 0.0092 0.7372; 0.2600 0.2301 0.9812; 0.2326 0.5082 0.7509; 0.2649 0.7392 0.0006; 0.5196 0.0070 0.0017; 0.5212 0.0226 0.5187; 0.7406 0.0033 0.2518; 0.7316 0.5078 0.2501; 0.7347 0.5084 0.7481; 0.7613 0.7403 0.4960", "O": "0.1432 0.1494 0.1234; 0.1192 0.1514 0.3726; 0.1343 0.1424 0.6173; 0.1244 0.1464 0.8603; 0.0771 0.4032 0.1762; 0.1740 0.4135 0.4564; 0.0633 0.4090 0.6883; 0.1859 0.4057 0.9347; 0.1281 0.6549 0.1259; 0.1028 0.6475 0.3852; 0.1217 0.6402 0.6305; 0.1151 0.6382 0.8764; 0.0730 0.9077 0.1902; 0.1815 0.9142 0.4210; 0.0804 0.8961 0.6573; 0.1907 0.8944 0.8996; 0.3874 0.1384 0.1262; 0.3765 0.0954 0.3802; 0.3885 0.1304 0.6259; 0.3693 0.0980 0.8713; 0.3914 0.3538 0.3682; 0.3247 0.3520 0.6658; 0.4274 0.3398 0.9282; 0.3906 0.6030 0.1262; 0.3664 0.6765 0.3817; 0.3572 0.6182 0.6293; 0.3638 0.6009 0.8830; 0.3253 0.8517 0.1759; 0.3431 0.8794 0.6236; 0.4353 0.8401 0.9475; 0.6418 0.1392 0.1285; 0.6227 0.1433 0.3809; 0.6381 0.1544 0.6261; 0.6168 0.1447 0.8782; 0.5598 0.4014 0.1676; 0.6726 0.3955 0.4150; 0.5688 0.4109 0.6913; 0.6816 0.4034 0.9281; 0.6339 0.6400 0.1202; 0.6148 0.6481 0.3639; 0.6378 0.6428 0.6206; 0.6263 0.6372 0.8786; 0.5693 0.9123 0.1815; 0.6568 0.9001 0.4279; 0.5754 0.9305 0.6843; 0.6835 0.9073 0.9276; 0.8815 0.1129 0.1322; 0.8667 0.1068 0.3786; 0.8888 0.1049 0.6253; 0.8607 0.1157 0.8720; 0.8187 0.3473 0.1737; 0.9298 0.3443 0.4232; 0.8205 0.3438 0.6695; 0.9356 0.3377 0.9293; 0.8836 0.6076 0.1244; 0.8608 0.6053 0.3750; 0.8799 0.6084 0.6246; 0.8683 0.5972 0.8743; 0.8198 0.8429 0.1688; 0.9216 0.8499 0.4191; 0.8186 0.8458 0.6724; 0.9249 0.8301 0.9154"}}, "notes_on_the_results": {"doubts": ["The cell that is listed as tetragonal is so only on average. It has distorted with the cell's own period, and only 52% of the Hf and Zr that could have eight bonds keep them. An undistorted tetragonal phase would lie higher."]}, "run_times": ["one phase's search with PET-MAD, and its r²SCAN+rVV10 relaxations in our DFT code, 3 runs (94 atoms): 1,445 to 1,863 s each on 4 vCPUs (AMD EPYC).", "one phase's search with PET-MAD, and its r²SCAN+rVV10 relaxations in our DFT code, 7 runs (94 atoms): 797 to 6,598 s each on 8 vCPUs (AMD EPYC).", "tighter r²SCAN+rVV10 relaxations of the phases in our DFT code, 6 runs (94 atoms): 56 to 133 s each on 8 vCPUs (AMD EPYC 9755, Intel Xeon).", "one phase's r²SCAN+rVV10 relaxations in our DFT code as a clamped film, with starts and steps from PET-MAD, 5 runs (94 atoms): 268 to 1,212 s each on 8 vCPUs (AMD EPYC 9755, Intel Xeon).", "r²SCAN+rVV10 single points in our DFT code, with a search for lower electronic states and Bader charges (94 atoms): 1,573 s on 8 vCPUs (AMD EPYC 9755).", "the phases, bands and saddle relaxed again in r²SCAN, in our DFT code, with steps from PET-MAD (94 atoms): 1,328 s on 8 vCPUs (AMD EPYC 9755).", "tighter r²SCAN relaxations of the phases in our DFT code (94 atoms): 279 s on 8 vCPUs (AMD EPYC 9755).", "r²SCAN single points in our DFT code, with a search for lower electronic states (94 atoms): 937 s on 8 vCPUs (AMD EPYC 9755).", "the phases, bands and saddle relaxed again in PBEsol, in our DFT code, with steps from PET-MAD (94 atoms): 810 s on 8 vCPUs (AMD EPYC 9755).", "tighter PBEsol relaxations of the phases in our DFT code (94 atoms): 296 s on 8 vCPUs (AMD EPYC 9755).", "PBEsol single points in our DFT code, with a search for lower electronic states (94 atoms): 453 s on 8 vCPUs (AMD EPYC 9755).", "the phases, bands and saddle relaxed again in LDA, in our DFT code, with steps from PET-MAD (94 atoms): 1,032 s on 8 vCPUs (AMD EPYC 9755).", "tighter LDA relaxations of the phases in our DFT code (94 atoms): 209 s on 8 vCPUs (AMD EPYC 9755).", "LDA single points in our DFT code, with a search for lower electronic states (94 atoms): 404 s on 8 vCPUs (AMD EPYC 9755).", "HSE06 single points in our DFT code, with a search for lower electronic states (94 atoms): 70 s on one H100."]}